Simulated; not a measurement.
{"film": "amorphous In–Zn oxide (In:Zn = 1:3)", "defect": "none", "method": "Plane-wave PAW DFT in VASP 6.6.1, with the potentials In_d, Ga_d_GW, Zn, O and H, at 450 eV, in a periodic amorphous cell of about 72 metal atoms, made self-consistent at the one k-point (¼, ¼, ¼). Each run begins with a rough one in PBEsol, which in a charged cell gives a BRMIX warning, as it starts from neutral atoms. Every run is a single point at a structure that r²SCAN relaxed in our DFT code, in a cell that a learned potential had quenched. The O K edge is the absorption of X-rays by one O's 1s electron, in the dipole approximation, as the mean of three polarisations. The cell is made self-consistent, without spin, with a whole 1s electron or half of one taken from that O and from the cell, in the meta-GGA r²SCAN or LAK. With that density held, the empty levels are found at four special k-points. A line's energy is its level, plus the cost in total energy of the whole hole in the same functional, plus one constant for each method, which puts crystalline ZnO's highest peak at 537.6 eV, the median of seven published spectra, which span 1.1 eV. Lines are Gaussians, 1 eV wide at half height, and there are no vibrations or excitations of a second electron. Everything is for 528 to 548 eV. The edge is where the cross-section first reaches 0.25 Mb, the mean energy is weighted by it, and a peak is a maximum that stands out by 3% of the highest. An initial-state shift is the depth of r²SCAN's 1s level with no hole, less the mean in the perfect cell. The O were drawn at random. In, Ga and Zn count as bonded to O within 2.65, 2.35 and 2.5 Å, and to H within 2.45, 2.2 and 2.25, and H to O within 1.3.", "film's_making": "The film is modelled by 7 cubic, periodic and stoichiometric cells of 153 atoms, with no surface and no hydrogen of their own. A learned potential cooled each from a melt, at 30 K/ps from 1,900 to 700 K, at no pressure. Most compositions were cooled more slowly, but those like this one then tend to crystallise. 3 more of this film's cells were dropped for beginning to crystallise. r²SCAN relaxed the cells to zero pressure, though a cube keeps a shear stress of about 1 GPa, and aged them: it put a vacancy (neutral, and +2) or a proton at each O, or a hydride beside each metal atom, relaxed, undid that and relaxed again, and kept any form that was over 0.04 eV lower with no O–O or metal–metal bond. A wider search can still find lower ones. A sputtered or ALD film isn't made so, and its structure may differ.", "known_errors": "At three sites in r²SCAN with a whole hole, a 3×3×3 mesh in place of the four k-points changed the cross-section by 1% on average, and moved the edge and peaks by at most 0.1 eV, though a faint peak can come or go. No larger cell was tried, and no second code has repeated a spectrum.", "lab_check": "Six measured peaks of crystalline β-Ga₂O₃, In₂O₃ and Mg(OH)₂ were compared with our nearest ones. On the scale that we had fixed beforehand, from the highest peaks of ZnO and MgO, r²SCAN's with a whole hole were 1.0 eV off on average, or 30% of the peaks' spacing, which misses our bar of 15%. That matched different peaks of MgO, so after seeing the spectra we set the scale here on ZnO alone. On it the miss is 0.5 eV (15%) with a whole hole in either functional, which is no fresh test. Half a hole does as well on the oxides, but gives no separate first peak in the hydroxide. The heights weren't checked, and we found no measured spectrum of a film like these or of a defect.", "series": "O K edges: perfect cells of amorphous In–Zn oxide (In:Zn = 1:3)", "cell": {"name": "cell 1", "atoms": "In18 Zn54 O81", "side_Å": 12.35, "film's_density_g/cm³": 6.03}, "atoms": [{"O": "atom 84", "neighbours_(and_how_many_O_each_metal_has)": "In at 2.16 Å (6 O), In at 2.16 Å (6 O), In at 2.18 Å (5 O), In at 2.32 Å (6 O)", "initial-state_shift_in_r²SCAN_eV": -0.15, "cross-section_in_Mb_at_every_0.5_eV_from_528_eV": {"r²SCAN, whole hole": "0.00 0.00 0.00 0.00 0.00 0.02 0.07 0.21 0.46 0.73 0.91 0.92 0.96 0.94 0.76 0.62 0.58 0.59 0.70 0.78 0.73 0.63 0.60 0.58 0.55 0.50 0.45 0.42 0.40 0.38 0.37 0.36 0.35 0.36 0.38 0.37 0.33 0.30 0.27 0.28 0.31"}, "peaks_in_eV_(and_Mb)": {"r²SCAN, whole hole": "534.2 (0.97), 537.5 (0.78), 545.1 (0.38)", "r²SCAN, half a hole": "534.1 (1.11), 537.3 (0.93)", "LAK, whole hole": "534.2 (0.96), 537.5 (0.75), 545.1 (0.38)"}, "edge_eV": {"r²SCAN, whole hole": 531.59, "r²SCAN, half a hole": 531.32, "LAK, whole hole": 531.59}, "mean_energy_eV": {"r²SCAN, whole hole": 538.24, "r²SCAN, half a hole": 538.32, "LAK, whole hole": 538.24}}, {"O": "atom 80", "neighbours_(and_how_many_O_each_metal_has)": "Zn at 1.93 Å (4 O), Zn at 1.98 Å (4 O), Zn at 2.05 Å (5 O), In at 2.09 Å (6 O)", "initial-state_shift_in_r²SCAN_eV": -0.02, "cross-section_in_Mb_at_every_0.5_eV_from_528_eV": {"r²SCAN, whole hole": "0.00 0.00 0.00 0.00 0.00 0.02 0.06 0.15 0.28 0.42 0.61 0.79 0.82 0.81 0.77 0.72 0.74 0.83 0.91 0.89 0.84 0.80 0.70 0.63 0.62 0.60 0.58 0.53 0.45 0.38 0.34 0.34 0.36 0.38 0.39 0.40 0.38 0.35 0.33 0.36 0.39"}, "peaks_in_eV_(and_Mb)": {"r²SCAN, whole hole": "533.9 (0.82), 537.1 (0.92), 545.4 (0.40)", "r²SCAN, half a hole": "534.5 (0.83), 537.0 (1.02), 538.3 (1.03)", "LAK, whole hole": "533.9 (0.81), 537.0 (0.87), 545.5 (0.39)"}, "edge_eV": {"r²SCAN, whole hole": 531.87, "r²SCAN, half a hole": 531.78, "LAK, whole hole": 531.83}, "mean_energy_eV": {"r²SCAN, whole hole": 538.73, "r²SCAN, half a hole": 538.97, "LAK, whole hole": 538.7}}, {"O": "atom 141", "neighbours_(and_how_many_O_each_metal_has)": "Zn at 1.97 Å (5 O), Zn at 1.98 Å (4 O), Zn at 2.02 Å (5 O), In at 2.21 Å (6 O)", "initial-state_shift_in_r²SCAN_eV": -0.36, "cross-section_in_Mb_at_every_0.5_eV_from_528_eV": {"r²SCAN, whole hole": "0.00 0.00 0.00 0.00 0.01 0.02 0.07 0.16 0.29 0.47 0.72 0.92 0.93 0.79 0.71 0.77 0.84 0.80 0.82 0.81 0.72 0.66 0.61 0.59 0.64 0.64 0.60 0.57 0.52 0.45 0.39 0.36 0.39 0.39 0.34 0.30 0.29 0.29 0.29 0.32 0.33"}, "peaks_in_eV_(and_Mb)": {"r²SCAN, whole hole": "533.7 (0.96), 536.0 (0.84), 537.2 (0.83), 540.2 (0.65), 544.2 (0.40)", "r²SCAN, half a hole": "533.7 (0.90), 535.8 (0.96), 537.4 (0.93), 539.9 (0.79)", "LAK, whole hole": "533.6 (0.94), 535.9 (0.81), 537.2 (0.80), 540.3 (0.63), 544.2 (0.39)"}, "edge_eV": {"r²SCAN, whole hole": 531.87, "r²SCAN, half a hole": 531.72, "LAK, whole hole": 531.78}, "mean_energy_eV": {"r²SCAN, whole hole": 538.53, "r²SCAN, half a hole": 538.75, "LAK, whole hole": 538.47}}, {"O": "atom 113", "neighbours_(and_how_many_O_each_metal_has)": "Zn at 1.97 Å (4 O), Zn at 2.00 Å (4 O), Zn at 2.02 Å (5 O), In at 2.11 Å (6 O)", "initial-state_shift_in_r²SCAN_eV": 0.02, "cross-section_in_Mb_at_every_0.5_eV_from_528_eV": {"r²SCAN, whole hole": "0.00 0.00 0.00 0.00 0.00 0.02 0.05 0.12 0.26 0.45 0.61 0.76 0.94 0.98 0.95 0.93 0.90 0.82 0.73 0.74 0.83 0.79 0.65 0.48 0.43 0.46 0.46 0.42 0.37 0.41 0.44 0.44 0.47 0.47 0.42 0.39 0.40 0.36 0.32 0.30 0.31"}, "peaks_in_eV_(and_Mb)": {"r²SCAN, whole hole": "534.3 (0.98), 538.1 (0.83), 540.8 (0.47), 544.3 (0.48)", "r²SCAN, half a hole": "535.9 (1.03), 537.9 (1.09), 543.9 (0.59)", "LAK, whole hole": "534.2 (0.98), 538.1 (0.78), 544.2 (0.47)"}, "edge_eV": {"r²SCAN, whole hole": 531.97, "r²SCAN, half a hole": 531.79, "LAK, whole hole": 531.92}, "mean_energy_eV": {"r²SCAN, whole hole": 538.62, "r²SCAN, half a hole": 538.83, "LAK, whole hole": 538.57}}, {"O": "atom 101", "neighbours_(and_how_many_O_each_metal_has)": "Zn at 1.98 Å (4 O), Zn at 2.00 Å (4 O), Zn at 2.06 Å (4 O), Zn at 2.09 Å (4 O)", "initial-state_shift_in_r²SCAN_eV": 0.02, "cross-section_in_Mb_at_every_0.5_eV_from_528_eV": {"r²SCAN, whole hole": "0.00 0.00 0.00 0.00 0.00 0.02 0.06 0.13 0.24 0.42 0.68 0.97 1.17 1.15 1.02 0.92 0.87 0.80 0.75 0.69 0.59 0.56 0.60 0.55 0.52 0.51 0.44 0.36 0.35 0.38 0.41 0.43 0.42 0.38 0.36 0.34 0.33 0.33 0.31 0.33 0.36"}, "peaks_in_eV_(and_Mb)": {"r²SCAN, whole hole": "534.2 (1.19), 539.0 (0.60), 543.6 (0.43)", "r²SCAN, half a hole": "534.3 (1.18), 538.7 (0.80), 542.9 (0.52)", "LAK, whole hole": "534.1 (1.14), 539.0 (0.57), 543.7 (0.40)"}, "edge_eV": {"r²SCAN, whole hole": 532.03, "r²SCAN, half a hole": 531.87, "LAK, whole hole": 531.94}, "mean_energy_eV": {"r²SCAN, whole hole": 538.34, "r²SCAN, half a hole": 538.51, "LAK, whole hole": 538.29}}, {"O": "atom 94", "neighbours_(and_how_many_O_each_metal_has)": "Zn at 1.92 Å (4 O), In at 2.09 Å (6 O), In at 2.15 Å (5 O)", "initial-state_shift_in_r²SCAN_eV": -0.67, "cross-section_in_Mb_at_every_0.5_eV_from_528_eV": {"r²SCAN, whole hole": "0.00 0.00 0.00 0.00 0.02 0.06 0.13 0.25 0.44 0.65 0.82 0.84 0.72 0.65 0.62 0.64 0.70 0.74 0.71 0.67 0.77 0.88 0.87 0.78 0.69 0.60 0.50 0.43 0.40 0.35 0.31 0.28 0.25 0.24 0.25 0.27 0.28 0.29 0.33 0.37 0.40"}, "peaks_in_eV_(and_Mb)": {"r²SCAN, whole hole": "533.3 (0.86), 536.5 (0.74), 538.7 (0.89)", "r²SCAN, half a hole": "533.1 (0.87), 536.3 (0.81), 538.8 (1.04)", "LAK, whole hole": "533.2 (0.84), 536.5 (0.72), 538.6 (0.85)"}, "edge_eV": {"r²SCAN, whole hole": 531.49, "r²SCAN, half a hole": 531.31, "LAK, whole hole": 531.45}, "mean_energy_eV": {"r²SCAN, whole hole": 538.31, "r²SCAN, half a hole": 538.47, "LAK, whole hole": 538.29}}, {"O": "atom 142", "neighbours_(and_how_many_O_each_metal_has)": "Zn at 1.91 Å (4 O), Zn at 2.06 Å (5 O), Zn at 2.08 Å (4 O), In at 2.15 Å (5 O)", "initial-state_shift_in_r²SCAN_eV": -0.28, "cross-section_in_Mb_at_every_0.5_eV_from_528_eV": {"r²SCAN, whole hole": "0.00 0.00 0.00 0.00 0.01 0.05 0.13 0.26 0.37 0.49 0.68 0.83 0.86 0.83 0.77 0.73 0.73 0.64 0.58 0.69 0.81 0.75 0.65 0.64 0.66 0.66 0.69 0.64 0.53 0.47 0.43 0.39 0.39 0.38 0.36 0.34 0.31 0.29 0.28 0.27 0.27"}, "peaks_in_eV_(and_Mb)": {"r²SCAN, whole hole": "533.9 (0.86), 538.1 (0.81), 541.1 (0.69)", "r²SCAN, half a hole": "534.1 (0.87), 535.6 (0.87), 538.0 (0.91), 540.8 (0.88)", "LAK, whole hole": "533.8 (0.83), 538.0 (0.78), 541.1 (0.66)"}, "edge_eV": {"r²SCAN, whole hole": 531.46, "r²SCAN, half a hole": 531.11, "LAK, whole hole": 531.4}, "mean_energy_eV": {"r²SCAN, whole hole": 538.54, "r²SCAN, half a hole": 538.75, "LAK, whole hole": 538.51}}, {"O": "atom 138", "neighbours_(and_how_many_O_each_metal_has)": "Zn at 1.97 Å (4 O), Zn at 1.99 Å (4 O), Zn at 1.99 Å (4 O), In at 2.16 Å (5 O)", "initial-state_shift_in_r²SCAN_eV": 0.48, "cross-section_in_Mb_at_every_0.5_eV_from_528_eV": {"r²SCAN, whole hole": "0.00 0.00 0.00 0.00 0.00 0.00 0.02 0.08 0.22 0.47 0.77 0.94 0.84 0.86 1.08 1.18 1.06 0.84 0.66 0.60 0.65 0.58 0.47 0.45 0.46 0.46 0.45 0.44 0.49 0.53 0.53 0.50 0.45 0.39 0.35 0.33 0.34 0.36 0.36 0.33 0.30"}, "peaks_in_eV_(and_Mb)": {"r²SCAN, whole hole": "533.5 (0.94), 535.4 (1.18), 538.0 (0.65), 542.7 (0.53), 546.7 (0.37)", "r²SCAN, half a hole": "533.2 (0.81), 535.5 (1.33), 537.8 (0.88), 542.8 (0.65), 546.2 (0.42)", "LAK, whole hole": "533.5 (0.94), 535.4 (1.13), 538.0 (0.62), 542.8 (0.52), 546.7 (0.36)"}, "edge_eV": {"r²SCAN, whole hole": 532.08, "r²SCAN, half a hole": 531.88, "LAK, whole hole": 532.03}, "mean_energy_eV": {"r²SCAN, whole hole": 538.56, "r²SCAN, half a hole": 538.73, "LAK, whole hole": 538.52}}], "mean_spectrum_of_those_atoms": {"cross-section_in_Mb_at_every_0.5_eV_from_528_eV": {"r²SCAN, whole hole": "0.00 0.00 0.00 0.00 0.01 0.03 0.07 0.17 0.32 0.51 0.73 0.87 0.90 0.88 0.83 0.82 0.80 0.76 0.73 0.73 0.74 0.71 0.64 0.59 0.57 0.55 0.52 0.48 0.44 0.42 0.40 0.39 0.38 0.37 0.35 0.34 0.33 0.32 0.31 0.32 0.33", "r²SCAN, half a hole": "0.00 0.00 0.00 0.01 0.03 0.07 0.14 0.23 0.36 0.53 0.71 0.84 0.89 0.90 0.89 0.91 0.92 0.88 0.87 0.89 0.91 0.87 0.80 0.75 0.74 0.70 0.65 0.60 0.57 0.53 0.50 0.49 0.47 0.44 0.42 0.40 0.39 0.37 0.36 0.37 0.38", "LAK, whole hole": "0.00 0.00 0.00 0.00 0.01 0.03 0.08 0.18 0.33 0.53 0.74 0.87 0.89 0.85 0.81 0.79 0.77 0.72 0.70 0.70 0.71 0.68 0.61 0.56 0.54 0.53 0.50 0.46 0.43 0.41 0.39 0.38 0.38 0.37 0.35 0.34 0.32 0.31 0.31 0.32 0.33"}, "peaks_in_eV_(and_Mb)": {"r²SCAN, whole hole": "533.9 (0.91)", "r²SCAN, half a hole": "535.8 (0.93), 537.9 (0.91)", "LAK, whole hole": "533.8 (0.89)"}, "edge_eV": {"r²SCAN, whole hole": 531.78, "r²SCAN, half a hole": 531.58, "LAK, whole hole": 531.74}, "mean_energy_eV": {"r²SCAN, whole hole": 538.49, "r²SCAN, half a hole": 538.67, "LAK, whole hole": 538.45}}, "run_times": ["r²SCAN ground state, with core levels and field gradients, in VASP (153 atoms): 464 s on 16 vCPUs (AMD EPYC).", "r²SCAN single point with a core hole, and its absorption at that density, in VASP, 8 runs (153 atoms): 1,070 to 1,726 s each on 16 vCPUs (AMD EPYC, Intel Xeon).", "r²SCAN single point with half a core hole, and its absorption at that density, in VASP, 8 runs (153 atoms): 1,076 to 1,595 s each on 16 vCPUs (AMD EPYC, Intel Xeon).", "LAK single point with a core hole, and its absorption at that density, in VASP, 8 runs (153 atoms): 921 to 1,924 s each on 16 vCPUs (AMD EPYC, Intel Xeon).", "LAK ground state, with core levels and field gradients, in VASP (153 atoms): 387 s on 16 vCPUs (Intel Xeon)."]}